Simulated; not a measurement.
{"formula": "BaZnPF", "space_group": "P4/nmm", "property": "point defect", "of": {"defect": "Ba on Zn's site"}, "method": {"name": "r²SCAN supercell at one k-point, searched from several starting structures in PBEsol, corrected for its size, and set against HSE06's band edges", "program": "VASP 6.6.1, with our DFT code for the band edges and the permittivity, and pydefect 0.10.1 for the correction"}, "notes": ["Charges from +2 to −2 were calculated, in a supercell of 64 atoms whose images lie 11.7 Å apart. There, at one mean-value k-point, away from Γ, VASP relaxed 15 defect structures with PBEsol, and then, with r²SCAN, the best at each charge that the defect held. A relaxation stops, often at its first step in the second functional, once it is predicted to gain under 4 meV more in the first or 8 meV in the second, and that gain is counted. One that runs out of steps may have up to 50 meV left. The size correction (after Kumagai and Oba) uses a static permittivity of 12.8 to 17.4 by axis.", "An electron that might trap itself beside it wasn't sought. Only the nearest neighbours are listed, so longer bonds may be left out."], "caution": "Some of these results are doubtful; see the notes after them.", "structure": {"origin_choice": 2, "cell": {"a": 4.141, "c": 9.497}, "sites": [["Ba", "2c", 0.25, 0.25, 0.3312], ["Zn", "2a", 0.75, 0.25, 0], ["P", "2c", 0.25, 0.25, 0.8531], ["F", "2b", 0.75, 0.25, 0.5]], "relaxed_in": "r²SCAN", "starting_structure": "a measured one from the Crystallography Open Database"}, "values": {"stable_charges": null, "transition_levels": null, "formation_energy_with_fermi_level_at_valence_band_top_eV": null, "formation_energy_with_fermi_level_in_mid_gap_eV": null}, "ground_state": {"method": "r²SCAN", "program": "our DFT code", "energy_above_hull_meV_per_atom": 0, "magnetic_order": "none"}, "notes_on_the_results": {"notes": ["The band edges are HSE06's, by our DFT code, 1.2 eV apart. Aligned by the mean electrostatic potential, HSE06's valence-band top lies 0.29 eV below r²SCAN's, and its conduction-band bottom 0.20 eV above r²SCAN's, whose gap is 0.74 eV with the supercell's settings. Unless it is said below, a deep level stays put while those edges move, so its depth changes by that edge's shift.", "The defect's levels aren't settled, since at a charge of +2 a run didn't finish or didn't settle.", "The study goes on without counting those runs of the defect, so none of the numbers below is settled. That leaves no calculated state at a charge of +2, though one there may be stable. It may lie far lower, so any formation energy below may be far too high, and any charge beyond those that were calculated is a guess. The states that are counted give no level in the gap.", "At a charge of 0, it has 4 P at 2.85 Å and 4 Zn at 3.11 Å, where Zn had 4 P at 2.50 Å and 4 Zn at 2.93 Å.", "Formation energy, not settled: 3.24 eV with the Fermi level in mid-gap (3.24 eV at the valence-band top and 3.24 eV at the conduction-band bottom), under the conditions of growth that favour the defect most, with chemical potentials, counted from the elements at 0 K, of −1.33 eV for Ba and −0.13 eV for Zn, in equilibrium with solid BaF₂ from the Materials Project and solid Ba₂ZnP₂ (structure by analogy). Under the conditions that favour it least, it costs 1.76 eV more.", "At a charge of +2 at least one starting structure didn't settle, or rearranged the whole cell, and is left out.", "The remaining notes are on the crystal's structure and ground state.", "At its size, the gap in r²SCAN is typically 20 to 40% too narrow, by our tests, and can be under half the real one."], "on_the_method": {"known_error": "This sort of defect wasn't checked systematically, but donors' levels deeper than 0.1 eV were 0.4 eV from measured ones on average, and anion vacancies' 0.6 eV; formation energies were 0.5 eV off for Schottky and Frenkel pairs, nearly all in halides, and a like calculation of neutral oxygen vacancies was 0.8 eV off."}}, "run_times": {"this_property": ["Our DFT code, r²SCAN single point (8 atoms, 64 k-points): 8 s on 4 vCPUs (AMD EPYC).", "Our DFT code, HSE06 single point (8 atoms, 147 k-points): 25 s on 16 vCPUs (Intel Xeon).", "Our DFT code, r²SCAN single point with band energies (8 atoms, 147 k-points, bands at 4 k-points): 6 s on 4 vCPUs (Intel Xeon).", "Our DFT code, r²SCAN DFPT Γ-point phonons, permittivity and Born charges with their ground state (8 atoms, 256 k-points, further k-points of its own for the field's response): 48 s on 16 vCPUs (AMD EPYC).", "pydefect, finite-size charge corrections, 11 runs: 2 to 3 s each on 4 vCPUs, summing to 27 s.", "Its runs, timed or not, include those on the perfect crystal, and any on an element, but not those behind its hull of competing phases."]}}